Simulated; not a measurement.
{"step": "SiH3N(C(CH3)(NCH(CH3)2))(CH(CH3)2)* → iPr-amd* + SiH3*", "abbreviations": {"iPr-amd": "N,N'-diisopropylacetamidinate, C8H17N2"}, "face": "NiSi(111)", "about": "Part of a network of reactions for the thermal atomic layer deposition of NiSi on itself. The slab was cut from the crystal at rev-vdW-DF2's lattice (a = 5.156, b = 3.364, c = 5.600 Å), and is 8.2 Å thick, with its lowest 57% of atoms held and Ni and Si outermost. In rev-vdW-DF2 it had the lowest surface energy, by only 1 to 3%, of 39 endings of 9 low-index faces that aren't polar, each in its smallest cell, at chemical potentials midway between those of the film's equilibria with its two neighbouring solids. In rev-vdW-DF2's tests of this slab with Cl, CO and an adatom, a finer k-mesh than the energies' moved an energy of adsorption by up to 0.01 eV (0.8%), a wider cell (where the site was the same) by 0.009 eV (0.7%), and more held layers by 0.03 eV (2.3%), where the percentages are of those energies' mean size.", "method": "Plane-wave PAW DFT in our DFT code. rev-vdW-DF2 made the structures and vibrations, from starts that learned potentials proposed, and r²SCAN+rVV10, optB88-vdW and RPBE are single points on those structures. optB88-vdW is close kin to rev-vdW-DF2, so their agreement shows little, and RPBE has no dispersion, so it binds large fragments too weakly. A star marks what is adsorbed. Each fragment is alone in its cell on a clean face, where a film that grows is crowded and rough. Energies are electronic, with no zero-point energy unless they say so. The slab is Ni56Si64, with its lowest 68 atoms held, in a cell of 1.54 nm² by 27.5 Å, with a dipole correction. Its k-mesh is 2×2 shifted for structures and 3×3 shifted for energies, which are extrapolated from a Gaussian smearing of 0.2 eV. Each energy had a search for lower electronic states. rev-vdW-DF2's also tested for a magnet, and the other methods have spin only where it found one. Wavenumbers are with the slab held still, so by the reduced mass the stretch of a bond to one of its atoms is too low, by up to about half where that atom is much the lighter. Reactants and products are each at their lowest found, and apart, from runs that aren't among those timed here. For a metal complex that any cycle doses, a whole silane, H2, O2, O3 and N2O, that is only among the forms in which it lands from the gas. Free molecules and solids were relaxed in rev-vdW-DF2 too, in cells and meshes of their own, and each method has one cutoff for them and the slab. Atoms count as bonded within 1.22 times the sum of their covalent radii plus 0.1 Å, and hollows of different stacking aren't told apart.", "search": "The learned potential PET-MAD began 36 scans and 80 guesses with the bonds half made, and refined the lowest, which it also tried at 24 other places. Another learned potential climbed from 32 copies of the lowest tops. DFT tried 3 of the lowest paths, and a lower one may exist. Moves between sites and conformers are taken to be faster than the step. One calculator jumped between all these structures, which is the likely cause of any warning on its trajectory's energy.", "known_errors": ["Against 15 barriers of small molecules on Ru, Rh, Ir and NiAl, derived from measurements (three are those of functionals that match molecular beams, one of them RPBE), the mean absolute error was 0.41 eV (46% of the mean size) in rev-vdW-DF2, 0.50 (55%) in r²SCAN+rVV10, 0.35 (39%) in optB88-vdW and 0.16 (18%) in RPBE. On average rev-vdW-DF2 put the 7 from the gas 0.56 eV (77%) too low, the 5 splittings on the surface 0.29 eV (31%) too low and the 3 recombinations 0.28 eV (22%) too high. In rev-vdW-DF2, 29 differences between them of over 0.2 eV (0.87 on average) were 58% off, and 86% had the right sign. So rev-vdW-DF2 missed our pass mark (0.2 eV and 25%, with differences under 50% off and 85% right in sign). RPBE met it. Trends between faces are barely tested. No measured case had a halogen, a precursor or a large ligand, or was on Mo or a silicide.", "A random 162 steps were searched again on PET-MAD alone, about three times as hard and from another seed. In rev-vdW-DF2 its top was over 0.1 eV lower (about 14% of a typical barrier) in 24, and that much higher in 11. Only 10 of the lower ones were converged saddles that lead to the products, and those were at most 0.5 eV lower.", "As a test of the program alone, VASP made r²SCAN+rVV10 single points on the same structures for 1099 steps of smaller fragments without spin. Its barriers differed from our DFT code's by a mean 0.004 eV (0.6% of their mean size), and by at most 0.03."], "outcome": "The top is a saddle that was converged on DFT's forces, with a negative curvature along its mode. DFT relaxations from its two sides gave the structures before and after it. Those could stop at 0.05 eV/Å, so either may be a shelf and no true minimum.", "top_above_the_reactants_eV": {"rev-vdW-DF2": 0.75, "r²SCAN+rVV10": 0.79, "optB88-vdW": 0.79, "RPBE": 0.83, "range": "0.08 eV, 10% of their mean size (0.04 eV without RPBE)"}, "top_above_the_free_molecule_eV": {"rev-vdW-DF2": -0.61, "r²SCAN+rVV10": -0.76, "optB88-vdW": -0.7, "RPBE": 1.51, "range": "2.27 eV, 254% of their mean size (0.15 eV without RPBE)", "signs": "differ, but only by RPBE's"}, "reaction_energy_eV": {"rev-vdW-DF2": -1.4, "r²SCAN+rVV10": -1.58, "optB88-vdW": -1.37, "RPBE": -1.39, "range": "0.21 eV, 15% of their mean size (0.21 eV without RPBE)", "signs": "agree"}, "rates": {"about": "By transition-state theory, at kT/h over the highest in free energy of the top and the two sides, with no tunnelling, diffusion or count of equivalent paths. Where two fragments meet, a constant is per site, and is to be multiplied by both coverages. The adsorbate's atoms vibrate harmonically on a rigid slab, with imaginary modes and those under 50 cm⁻¹ raised to that, which understates the entropy of what is loosely bound.", "°C": [200, 300, 400], "forward": {"rev-vdW-DF2_zero_point_change_to_the_top_eV": -0.08, "rev-vdW-DF2_prefactor_over_the_top_at_300_°C_per_s": "2.0e+12", "log10_rate_constant_per_s": {"rev-vdW-DF2": [5.2, 6.5, 7.4], "r²SCAN+rVV10": [4.7, 6.1, 7.0], "optB88-vdW": [4.7, 6.1, 7.0], "RPBE": [4.4, 5.8, 6.8], "range": [0.8, 0.7, 0.6], "range_without_RPBE": [0.5, 0.4, 0.4]}}, "backward": {"rev-vdW-DF2_zero_point_change_to_the_top_eV": 0.0, "rev-vdW-DF2_prefactor_over_the_top_at_300_°C_per_s": "1.2e+12", "log10_rate_constant_per_s": {"rev-vdW-DF2": [-10.8, -6.8, -4.0], "r²SCAN+rVV10": [-13.2, -8.8, -5.7], "optB88-vdW": [-11.0, -7.0, -4.2], "RPBE": [-11.5, -7.4, -4.6], "range": [2.4, 2.0, 1.7], "range_without_RPBE": [2.4, 2.0, 1.7]}}, "from_the_gas": {"about": "Of an ideal gas that is trapped at every collision, and then either leaves or takes this step, on 15 sites a nm².", "collisions_per_site_and_s_at_10_Pa": [6200.0, 5600.0, 5200.0], "log10_chance_per_collision": {"rev-vdW-DF2": [-0.9, -1.9, -2.6], "r²SCAN+rVV10": [-0.1, -0.7, -1.5], "optB88-vdW": [-0.2, -1.1, -2.0], "RPBE": [-23.3, -20.5, -18.5], "range": [23.2, 19.8, 17.0], "range_without_RPBE": [0.8, 1.2, 1.1]}}}, "in_rev-vdW-DF2": {"apart": {"SiH3N(C(CH3)(NCH(CH3)2))(CH(CH3)2)*": "N to 1 Si", "iPr-amd*": "C to 1 Si; N to 1 Si (×2)", "SiH3*": "Si to 1 Si"}, "along_the_path": {"before": {"eV_against_the_top_on_the_structures_mesh": -0.75, "parting_N17–Si18_Å": 1.79, "bonded": "N to 1 Si"}, "top": {"eV_against_the_top_on_the_structures_mesh": 0.0, "parting_N17–Si18_Å": 2.31, "bonded": "N to 1 Si; Si to 1 Si; H to 1 Si"}, "after": {"eV_against_the_top_on_the_structures_mesh": -0.68, "parting_N17–Si18_Å": 4.05, "bonded": "N to 1 Si; Si to 1 Si"}}, "at_the_top": {"bonds_to_the_slab_Å": {"N6–Si(s)": [1.81], "Si18–Si(s)": [2.51], "H21–Si(s)": [1.78]}, "own_bonds_Å": {"C1–C5": 1.5, "C5–N6": 1.41, "N6–C7": 1.5, "C7–C9": 1.53, "C7–C13": 1.53, "C5–N17": 1.31, "N17–Si18": 2.31, "Si18–H19": 1.5, "Si18–H20": 1.49, "Si18–H21": 1.57, "N17–C22": 1.49, "C22–C24": 1.53, "C22–C28": 1.52}, "bader_charge_e": -0.62, "bader_charges_e": {"C1": 0.01, "C5": 0.95, "N6": -1.38, "C7": 0.32, "C9": 0.02, "C13": 0.01, "N17": -1.15, "Si18": 2.09, "C22": 0.32, "C24": 0.03, "C28": 0.01}, "work_function_eV": {"clean": 4.92, "with_it": 4.18}, "largest_move_of_a_slab_atom_Å": 0.2, "wavenumbers_cm-1": "157i 36 59 63 83 97 116 122 146 161 168 191 203 218 230 256 274 282 315 322 346 369 388 411 424 462 474 513 593 620 641 740 748 791 823 847 863 888 894 904 917 930 956 994 1011 1023 1087 1103 1105 1108 1145 1153 1210 1260 1280 1295 1337 1342 1345 1359 1362 1376 1394 1414 1419 1424 1428 1435 1439 1445 1451 1458 1472 1555 2119 2164 2782 2869 2916 2930 2935 2948 2949 2983 2992 2999 3003 3007 3014 3014 3018 3056 3081", "structure_Å": "C1 0.00 0.00 3.31; H2 -0.38 0.58 4.16; H3 0.75 -0.70 3.70; H4 0.47 0.70 2.60; C5 -1.14 -0.77 2.70; N6 -2.10 -0.08 1.93; C7 -2.74 1.20 2.36; H8 -3.28 1.53 1.46; C9 -3.79 0.98 3.44; H10 -4.36 1.91 3.59; H11 -3.33 0.71 4.41; H12 -4.50 0.19 3.15; C13 -1.82 2.38 2.74; H14 -0.96 2.47 2.06; H15 -1.45 2.31 3.77; H16 -2.41 3.30 2.66; N17 -1.17 -2.06 2.92; Si18 0.63 -3.23 2.02; H19 0.60 -4.32 3.05; H20 1.52 -2.11 2.45; H21 -0.62 -3.15 1.08; C22 -2.46 -2.80 2.88; H23 -3.08 -2.46 2.03; C24 -3.20 -2.47 4.19; H25 -3.36 -1.40 4.30; H26 -2.62 -2.83 5.05; H27 -4.18 -2.97 4.19; C28 -2.29 -4.31 2.80; H29 -3.28 -4.78 2.86; H30 -1.69 -4.69 3.64; H31 -1.83 -4.65 1.86; Si(s) -2.10 -0.41 0.15; Si(s) 1.62 -4.21 -0.07; Si(s) -1.10 -2.63 -0.55"}}, "notes": ["SiH3N(C(CH3)(NCH(CH3)2))(CH(CH3)2)* is taken as it lands from the gas, with no full bond from its Si to the slab. A form with one may be much lower, and may be the one in which it lands on another face.", "Whatever has over nine atoms other than H is in a wider cell than the rest. Each energy is taken against its own cell's clean slab.", "In RPBE the reactant lies above the free molecule at this structure, so that method's rates here mean little."], "run_times": ["a search for a fragment's poses with the learned potential PET-MAD (151 atoms): 1,316 s on 16 vCPUs (AMD EPYC).", "a search for a step's saddles with the learned potential PET-MAD (151 atoms): 8,464 s on 16 vCPUs (Intel Xeon).", "rev-vdW-DF2 search for a saddle and its ends in our DFT code, with the learned potential PET-MAD choosing the steps, 2 runs (151 atoms): 1,430 to 1,663 s each on 16 vCPUs (AMD EPYC).", "rev-vdW-DF2 relaxation of a slab in our DFT code (120 atoms): 55 s on 16 vCPUs (AMD EPYC).", "rev-vdW-DF2 single point on a slab in our DFT code, with a search for lower electronic states, 3 runs (120 to 151 atoms): 36 to 612 s each on 16 vCPUs (AMD EPYC).", "r²SCAN+rVV10 single point on a slab in our DFT code, with a search for lower electronic states, 2 runs (120 to 151 atoms): 214 to 639 s each on 16 vCPUs (AMD EPYC, Intel Xeon).", "optB88-vdW single point on a slab in our DFT code, with a search for lower electronic states, 2 runs (120 to 151 atoms): 69 to 116 s each on 16 vCPUs (AMD EPYC).", "RPBE single point on a slab in our DFT code, with a search for lower electronic states, 2 runs (120 to 151 atoms): 54 to 232 s each on 16 vCPUs (AMD EPYC, Intel Xeon).", "searches for saddles and their ends with a learned potential, and not DFT (151 atoms): 39 s on one shared H100.", "rev-vdW-DF2 force constants of an adsorbate by finite differences in our DFT code, 6 runs (151 atoms): 1,041 to 2,661 s each on 16 vCPUs (AMD EPYC, Intel Xeon)."]}